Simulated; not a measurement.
{"formula": "CuAg3Au4", "space_group": "I4/mmm", "property": "Mössbauer parameters", "of": {"nucleus": "197Au"}, "method": {"name": "r²SCAN", "program": "dft", "known_error": "Those of linear gold(I) were 11 to 38% too small, and those of square-planar gold(III) up to 1.9 mm/s off, most of all where the measured one is near zero."}, "notes": ["Spin–orbit coupling is left out, which can move the gradients at and beside Au. In our tests it moved some heavy elements' by next to nothing, and Bi's in Bi₂Se₃ by over half."], "values": {"sites": {"Au": {"isomer_shift_mm_per_s": null, "quadrupole_splitting_mm_per_s": 0.66, "Vzz_1e21_V_per_m2": 6.12, "asymmetry": 0.25, "Vzz_axis": "along c"}}}, "structure": {"cell": {"a": 4.06, "c": 16.197}, "sites": [["Cu", "2a", 0, 0, 0], ["Ag", "2b", 0, 0, 0.5], ["Ag", "4e", 0, 0, 0.2502], ["Au", "8g", 0, 0.5, 0.1202]], "relaxed_in": "r²SCAN", "starting_structure": "a calculated one from the Alexandria database"}, "ground_state": {"method": "r²SCAN", "program": "dft", "energy_above_hull_meV_per_atom": 23, "magnetic_order": "none"}, "notes_on_the_results": {"notes": ["The parameters are for atoms at rest. Velocities are for the γ ray of 77.3 keV. The splitting has the sign of eQVzz, for the ground level's tabulated quadrupole moment Q of +547 mb (Stone, IAEA, INDC(NDS)-0833, 2021).", "At Au the isomer shift comes out as +0.79 mm/s.", "At Au, a coarser mesh of k-points changes the quadrupole splitting by 0.04 mm/s.", "By Löwdin's projections in the DFT code, Au's d orbitals hold 9.78 electrons, and dxy + dx²−y² − (dxz + dyz)/2 − dz² is −0.01, with z along the axis of Vzz. These counts move charge from anions to cations, so they compare only between sites with like neighbours, and to about 0.03 electron. A positive imbalance makes Vzz more positive, but uneven p orbitals, which aren't counted, often outweigh it.", "The isomer shift is against a source in Pt, from the density at the nucleus by a straight line that is fitted to the measured shifts of 12 sites. It misses those by nearly a fifth of their range, so the shift isn't given as a value."]}, "run_times": {"this_property": ["r²SCAN single point with electric field gradients (8 atoms, 3,087 k-points): 48 s on 4 vCPUs (Intel Xeon).", "r²SCAN single point with electric field gradients on a coarser k-mesh as a check (8 atoms, 1,600 k-points): 81 s on 4 vCPUs (Intel Xeon).", "r²SCAN single point (8 atoms, 675 k-points): 26 s on 4 vCPUs (AMD EPYC).", "Together these used 10 vCPU-minutes."]}}